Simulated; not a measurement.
{"formula": "YScZn2", "space_group": "P4/mmm", "property": "orbital make-up of the electronic states", "method": {"name": "r²SCAN, with Löwdin's projections of the states", "program": "our DFT code", "known_error": "In our tests on 61 crystals, our DFT code and VASP agreed within 0.05 eV on a centre and 1 point on a share nine times in ten, but another choice of orbitals often changes a share by 10 to 60% of itself, and typically moves a centre by 0.1 eV, or by 0.3 for an early metal's d and 0.7 for a metal's p."}, "notes": ["Our DFT code projects the states on free atoms' orbitals, made orthogonal by Löwdin's method, and our own script averages over energy, so counts and shares are approximate.", "A shell's centre is the mean energy of the middle 80% of its filled states, over all its element's atoms, and its marks are the means around their 10% and 90% points. Its count includes its share of the bonds, so a formally empty shell has one too.", "In our tests against measurement (in arXiv:1505.05245 and arXiv:2007.11150), r²SCAN put the d states of Zn and Cd 1.6 to 3.2 eV too high.", "Energies are from the Fermi level, and states are counted down to −17 eV. A shell may have gaps between its marks, so its centre is a mean and needn't be a level. Weight in a distant band can pull a mark far out, and the centre too.", "Densities of states are of both spins, and are converged to about 5%, except beside narrow peaks and in dips. Those at the Fermi level are averaged over about 0.1 eV, so beside a steep edge they take in its tail.", "The rest of the states lies in shells that aren't named, such as most elements' outer s, or in no orbital, as between the atoms. Most metals' empty p shells aren't projected on, so their neighbours' counts and shares take in part of that weight.", "The d shells of Y and Sc are wide enough to take in part of the neighbours' states, so their weight in the filled states and at the Fermi level can be too high."], "structure": {"cell": {"a": 3.444, "c": 6.903}, "sites": [["Y", "1a", 0, 0, 0], ["Sc", "1b", 0, 0, 0.5], ["Zn", "2h", 0.5, 0.5, 0.2791]], "relaxed_in": "r²SCAN", "starting_structure": "a calculated one from the Alexandria database"}, "values": {"filled_shells": {"Y 4d": {"electrons_per_atom": 2.5, "centre_eV": -1.75, "lower_mark_eV": -4.7, "upper_mark_eV": -0.3}, "Sc 3d": {"electrons_per_atom": 2.1, "centre_eV": -1.55, "lower_mark_eV": -4.7, "upper_mark_eV": -0.2}, "Zn 3d": {"electrons_per_atom": 9.9, "centre_eV": -7.2, "lower_mark_eV": -7.3, "upper_mark_eV": -7.0}}, "states_at_the_fermi_level_per_eV_per_atom": 0.79, "mean_states_per_eV_per_atom_in_ranges_from_the_fermi_level": {"−1.5 to 0 eV": 0.69, "−0.3 to 0 eV": 0.7, "0 to 0.3 eV": 0.86, "0 to 1.5 eV": 0.76}, "shares_at_the_fermi_level_percent": {"Y 4d": 42, "Sc 3d": 39, "Zn 3d": 1, "the rest": 18}, "states_at_the_fermi_level_per_eV_per_atom_of_its_element": {"Y 4d": 1.32, "Sc 3d": 1.24, "Zn 3d": 0.022}}, "ground_state": {"method": "r²SCAN", "program": "our DFT code", "energy_above_hull_meV_per_atom": 4, "magnetic_order": "none"}, "notes_on_the_results": {"notes": ["Within 1.5 eV of the Fermi level the density of states, per eV and atom and averaged over about 0.1 eV, is highest (1.34) at +1.30 eV. Within 1.5 eV of the Fermi level it is lowest (0.22) at +0.80 eV."]}, "run_times": {"this_property": ["Our DFT code, r²SCAN single point with density of states (4 atoms, 500 k-points, 3,610-point k-mesh for the density of states): 22 s on 4 vCPUs (AMD EPYC)."]}}